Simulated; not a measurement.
{"formula": "NaFe2Mo3O12", "space_group": "P-1", "property": "band gap", "method": {"name": "HSE06, without phonons or spin–orbit coupling", "program": "dft", "known_error": "In our tests on 44 magnetic insulators of 3d metals, HSE06 missed the measured gap, mostly an edge of absorption, by 0.7 eV on average, and was usually too wide."}, "notes": ["Coordinates of k are in the reciprocal axes of the conventional cell.", "The remaining notes are on the crystal's structure and ground state.", "r²SCAN+U can choose the wrong magnetic order, or give one to a crystal that really has none."], "caution": "The crystal's structure or ground state is in some doubt; see the notes after the results.", "values": {"band_gap_eV": 1.15, "gap_type": "direct", "valence_top_at": "zone-boundary point k = (0.5, 0, 0)", "conduction_bottom_at": "zone-boundary point k = (0.5, 0, 0)", "least_direct_gap_eV": 1.15, "sizes_of_the_largest_moments_within_atomic_spheres_μB": {"Fe": 4.04}}, "structure": {"cell": {"a": 6.914, "b": 7.022, "c": 11.153, "alpha": 79.75, "beta": 84.14, "gamma": 80.85}, "sites": [["Na", "2i", 0.1566, 0.4241, 0.145], ["Fe", "2i", 0.1877, 0.8291, 0.4918], ["Fe", "2i", 0.2288, 0.22, 0.8845], ["Mo", "2i", 0.2427, 0.901, 0.1474], ["Mo", "2i", 0.275, 0.2949, 0.5454], ["Mo", "2i", 0.2939, 0.7123, 0.8161], ["O", "2i", 0.0654, 0.7509, 0.1283], ["O", "2i", 0.1172, 0.1357, 0.5095], ["O", "2i", 0.1659, 0.7622, 0.6844], ["O", "2i", 0.1855, 0.1462, 0.0681], ["O", "2i", 0.1972, 0.5046, 0.9113], ["O", "2i", 0.2097, 0.5336, 0.4709], ["O", "2i", 0.2301, 0.9151, 0.3009], ["O", "2i", 0.2572, 0.2924, 0.7063], ["O", "2i", 0.255, 0.9293, 0.8863], ["O", "2i", 0.4583, 0.3485, 0.2205], ["O", "2i", 0.4826, 0.7918, 0.5], ["O", "2i", 0.4833, 0.7947, 0.1043]], "relaxed_in": "r²SCAN+U (U = 2.5 eV on Fe and 2.7 eV on Mo)", "starting_structure": "a measured one from the Crystallography Open Database"}, "ground_state": {"method": "r²SCAN+U", "program": "dft", "energy_above_hull_meV_per_atom": 5, "band_gap_eV": 0.72, "magnetic_order": "antiferromagnetic"}, "notes_on_the_results": {"notes": ["The valence bands are as high at Γ, to within 0.01 eV.", "The conduction bands are as low at the zone-boundary point k = (0.5, 0, 0.5), to within 0.01 eV.", "The remaining notes are on the crystal's structure and ground state.", "The crystal's relaxation moved far from the starting structure."]}, "run_times": {"this_property": ["HSE06 single point with band energies, 2 runs (36 atoms, 18 k-points, bands at 6 k-points, spin-polarised): 2.4 to 3.8 min each on 32 vCPUs.", "PBEsol+U single point, 2 runs (36 atoms, 9 k-points, spin-polarised): 33 to 55 s each on 4 vCPUs (AMD EPYC 9R45).", "PBEsol+U search for the lowest filling of the orbitals (36 atoms, 9 k-points, spin-polarised, light settings): 2.8 min on 16 vCPUs (AMD EPYC).", "Together these used 4.1 vCPU-hours."]}}